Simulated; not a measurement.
{"material": "Ir(111) on MoB₂(10−14) (rhombohedral MoB₂ structure)", "family": "metal films on borides", "design": {"metal": "Ir(111)", "substrate": "MoB2(10-14)"}, "interface": "Ir(111) on MoB₂(10−14) (rhombohedral MoB₂ structure)", "metal_structure": "fcc", "model": "A clean film on a clean face, at 0 K. It is strained to a common cell with at least six of its atoms to a layer, and never to a smaller one or a multiple of that, even where the two lattices match, so it usually meets the face at many different sites. The work of adhesion is the work to part them, or twice the metal's surface energy if that is less. The contact angle follows from it by the Young–Dupré equation.", "method": "r²SCAN+rVV10 with PAW at 450 eV, in the DFT code. The learned potential PET-MAD searched for the face's reconstruction and the film's placing, and DFT relaxed the lowest that it found, with the ceramic's lower half held and the film's outer layers rigid. There is no dipole correction. The metal's surface energy is for the film's own strain, by r²SCAN+rVV10, with its own PAW datasets and a smooth cutoff centred on 570 eV. The crystal was strained in the plane as the film is, and its planes' spacing was relaxed. A slab of eight such planes, with one cell in the plane and so no room to reconstruct, was relaxed, and counted from that crystal. With no strain that method gives 2.95 J/m², against 2.91 at 450 eV in the DFT code. Each material's crystal, the ceramic's surface energy and an insulator's band edges were calculated once beforehand, and aren't among this design's timed runs. The crystals and edges are from the DFT code, and a surface energy whose method isn't given above is from the DFT code.", "check_against_measurements": {"summary": "The work of adhesion was compared with published wetting, mostly read at second hand (Samsonov 1973, Passerone 2006 and 2007, and others). Nearly all is of liquid drops, whose works were divided by 0.78, the median ratio of the liquids' measured tensions to the calculated surface energies. On 18 pairs, changes were 1.21 J/m² off, against 1.36 for predicting none. All 18 were calculated to wet fully, though 13 were measured at over 90°, perhaps on oxidised faces. Each value is then twice the metal's surface energy, whatever the substrate. With one disputed pair, Cu on TiB₂, the method is no better than predicting no change. The height is unchecked. Those pairs are all on TiB₂, ZrB₂ and HfB₂, so the other borides are unchecked, as are films of Sb, Bi and compounds.", "properties": {"work of adhesion": {"bar": "missed, with an error in a change of 1.21 J/m² where at most 0.45 was allowed, and 55% of signs right where 80% were needed", "least_change_taken_as_resolved": "1.3 J/m²"}}}, "caution": "Some of these results are doubtful; see the notes after them.", "work_of_adhesion_J_per_m2": 4.03, "work_to_part_J_per_m2": 4.03, "work_to_part_before_sides_relax_J_per_m2": 5.14, "work_to_part_by_PET_MAD_J_per_m2": 3.47, "given_back_as_sides_relax_J_per_m2": {"film": 0.71, "ceramic": 0.4}, "contact_angle_degrees": 60, "metal_surface_energy_J_per_m2": 2.68, "ceramic_surface_energy_mean_of_both_faces_J_per_m2": 2.72, "first_layer_above_highest_ceramic_atom_angstrom": 1.94, "first_layer_to_nearest_ceramic_atom": {"Ir–B": {"least_angstrom": 2.11, "mean_angstrom": 2.49, "film_atoms": 12, "film_atoms_near_the_least": 8, "near_means_within_angstrom": 0.35}, "Ir–Mo": {"least_angstrom": 2.5, "mean_angstrom": 2.88, "film_atoms": 12, "film_atoms_near_the_least": 6, "near_means_within_angstrom": 0.35}}, "in_the_top_angstrom_of_a_cell_of_the_bare_face": "4 B and 2 Mo", "area_angstrom2": 70.2, "film_principal_strains": [-0.0387, -0.0447], "angle_as_laid_between_film_shortest_in_plane_bond_and_face_shortest_repeat_degrees": 29.8, "k_mesh": [3, 3, 1], "crystals": ["MoB₂ is indexed in R-3m, with a = 3.010 Å, c = 20.848 Å, as DFT relaxed it. It started from the Materials Project's entry mp-2331, which PET-MAD relaxed first."], "structure_relaxed_by_PET_MAD": {"cell_angstrom": [[-7.245, -2.806, 0.0], [3.261, -8.419, 0.0], [0.0, 0.0, 27.789]], "elements": ["B", "B", "B", "Mo", "Mo", "Mo", "B", "B", "B", "B", "B", "B", "Mo", "Mo", "Mo", "B", "B", "B", "B", "B", "B", "Mo", "Mo", "Mo", "B", "B", "B", "B", "B", "B", "Mo", "Mo", "Mo", "B", "B", "B", "B", "B", "B", "Mo", "Mo", "Mo", "B", "B", "B", "B", "B", "B", "Mo", "Mo", "Mo", "B", "B", "B", "B", "B", "B", "Mo", "Mo", "Mo", "B", "B", "B", "B", "B", "B", "Mo", "Mo", "Mo", "B", "B", "B", "Ir", "Ir", "Ir", "Ir", "Ir", "Ir", "Ir", "Ir", "Ir", "Ir", "Ir", "Ir", "Ir", "Ir", "Ir", "Ir", "Ir", "Ir", "Ir", "Ir", "Ir", "Ir", "Ir", "Ir", "Ir", "Ir", "Ir", "Ir", "Ir", "Ir", "Ir", "Ir", "Ir", "Ir", "Ir", "Ir", "Ir", "Ir", "Ir", "Ir", "Ir", "Ir", "Ir", "Ir", "Ir", "Ir", "Ir", "Ir"], "positions_angstrom": [[0.429, -6.287, 5.642], [-0.658, -3.481, 5.642], [1.516, -9.094, 5.642], [1.458, -4.276, 5.605], [0.371, -1.469, 5.605], [2.545, -7.082, 5.605], [-3.638, -7.864, 5.5], [-4.725, -5.057, 5.5], [-2.551, -10.67, 5.5], [-3.693, -6.271, 6.03], [-4.78, -3.465, 6.03], [-2.606, -9.078, 6.03], [-1.596, -7.073, 6.47], [-2.683, -4.266, 6.47], [-0.509, -9.879, 6.47], [-0.494, -5.031, 6.341], [-1.581, -2.225, 6.341], [0.593, -7.838, 6.341], [0.823, -4.522, 7.714], [-0.264, -1.716, 7.714], [1.91, -7.328, 7.714], [-4.208, -8.085, 7.805], [-5.295, -5.278, 7.805], [-3.121, -10.891, 7.805], [-3.097, -6.041, 7.842], [-4.184, -3.234, 7.842], [-2.01, -8.847, 7.842], [-2.194, -7.305, 8.647], [-3.281, -4.498, 8.647], [-4.368, -1.692, 8.647], [-1.04, -5.244, 8.709], [-2.128, -2.438, 8.709], [0.047, -8.051, 8.709], [1.189, -5.994, 8.776], [0.102, -3.188, 8.776], [-0.985, -0.382, 8.776], [-4.784, -8.308, 10.049], [-5.872, -5.504, 10.041], [-6.957, -2.696, 10.047], [-3.641, -6.248, 10.143], [-4.725, -3.448, 10.14], [-2.548, -9.056, 10.144], [-1.414, -7.0, 10.209], [-2.495, -4.196, 10.197], [-3.586, -1.394, 10.208], [-1.621, -5.465, 11.003], [-2.706, -2.67, 11.002], [-0.539, -8.278, 11.011], [0.609, -6.219, 11.052], [-0.472, -3.412, 11.031], [1.696, -9.026, 11.051], [-5.51, -6.974, 11.103], [-6.594, -4.172, 11.097], [-4.418, -9.781, 11.094], [-4.233, -6.478, 12.389], [-5.316, -3.681, 12.382], [-3.171, -9.298, 12.378], [-2.025, -7.233, 12.459], [-3.109, -4.436, 12.462], [-0.933, -10.053, 12.455], [-0.917, -5.182, 12.585], [-1.995, -2.409, 12.584], [0.225, -7.985, 12.55], [-0.011, -6.386, 13.408], [-1.155, -3.679, 13.435], [1.128, -9.328, 13.406], [1.098, -4.384, 13.296], [0.035, -1.641, 13.276], [2.209, -7.217, 13.251], [-3.998, -7.934, 13.362], [-4.99, -5.163, 13.377], [-2.859, -10.87, 13.359], [-1.349, -15.876, 15.529], [-1.769, -18.424, 15.79], [-3.005, -11.631, 15.504], [-3.42, -14.218, 15.538], [-3.817, -16.853, 15.558], [-4.18, -19.374, 14.669], [-5.469, -12.562, 15.54], [-5.866, -15.179, 15.454], [1.058, -15.03, 15.559], [0.575, -17.53, 14.64], [-0.652, -10.631, 15.591], [-0.954, -13.275, 15.319], [-0.458, -14.691, 17.788], [-0.835, -17.255, 17.876], [-2.08, -10.471, 17.839], [-2.469, -13.054, 17.783], [-2.872, -15.624, 17.849], [-3.277, -18.204, 17.874], [-4.498, -11.427, 17.87], [-4.905, -13.995, 17.787], [-5.288, -16.566, 17.799], [1.566, -16.332, 17.848], [-6.935, -12.349, 17.839], [-0.069, -12.12, 17.834], [0.478, -13.519, 20.075], [0.086, -16.092, 20.075], [-1.153, -9.31, 20.075], [-1.545, -11.882, 20.075], [-1.937, -14.455, 20.075], [-2.33, -17.027, 20.075], [-3.568, -10.245, 20.075], [-3.96, -12.818, 20.075], [-4.352, -15.39, 20.075], [-4.745, -17.963, 20.075], [-5.983, -11.18, 20.075], [-6.375, -13.753, 20.075], [-1.394, -15.858, 22.289], [-1.786, -18.43, 22.289], [-3.024, -11.648, 22.289], [-3.416, -14.221, 22.289], [-3.809, -16.794, 22.289], [-4.201, -19.366, 22.289], [-5.439, -12.584, 22.289], [-5.832, -15.156, 22.289], [1.021, -14.922, 22.289], [0.629, -17.495, 22.289], [-0.609, -10.713, 22.289], [-1.001, -13.285, 22.289]]}, "structure_relaxed_by_DFT": {"cell_angstrom": [[-7.245, -2.806, 0.0], [3.261, -8.419, 0.0], [0.0, 0.0, 27.789]], "elements": ["B", "B", "B", "Mo", "Mo", "Mo", "B", "B", "B", "B", "B", "B", "Mo", "Mo", "Mo", "B", "B", "B", "B", "B", "B", "Mo", "Mo", "Mo", "B", "B", "B", "B", "B", "B", "Mo", "Mo", "Mo", "B", "B", "B", "B", "B", "B", "Mo", "Mo", "Mo", "B", "B", "B", "B", "B", "B", "Mo", "Mo", "Mo", "B", "B", "B", "B", "B", "B", "Mo", "Mo", "Mo", "B", "B", "B", "B", "B", "B", "Mo", "Mo", "Mo", "B", "B", "B", "Ir", "Ir", "Ir", "Ir", "Ir", "Ir", "Ir", "Ir", "Ir", "Ir", "Ir", "Ir", "Ir", "Ir", "Ir", "Ir", "Ir", "Ir", "Ir", "Ir", "Ir", "Ir", "Ir", "Ir", "Ir", "Ir", "Ir", "Ir", "Ir", "Ir", "Ir", "Ir", "Ir", "Ir", "Ir", "Ir", "Ir", "Ir", "Ir", "Ir", "Ir", "Ir", "Ir", "Ir", "Ir", "Ir", "Ir", "Ir"], "positions_angstrom": [[0.429, -6.287, 5.642], [-0.658, -3.481, 5.642], [1.516, -9.094, 5.642], [1.458, -4.276, 5.605], [0.371, -1.469, 5.605], [2.545, -7.082, 5.605], [-3.638, -7.864, 5.5], [-4.725, -5.057, 5.5], [-2.551, -10.67, 5.5], [-3.693, -6.271, 6.03], [-4.78, -3.465, 6.03], [-2.606, -9.078, 6.03], [-1.596, -7.073, 6.47], [-2.683, -4.266, 6.47], [-0.509, -9.879, 6.47], [-0.494, -5.031, 6.341], [-1.581, -2.225, 6.341], [0.593, -7.838, 6.341], [0.823, -4.522, 7.714], [-0.264, -1.716, 7.714], [1.91, -7.328, 7.714], [-4.208, -8.085, 7.805], [-5.295, -5.278, 7.805], [-3.121, -10.891, 7.805], [-3.097, -6.041, 7.842], [-4.184, -3.234, 7.842], [-2.01, -8.847, 7.842], [-2.194, -7.305, 8.647], [-3.281, -4.498, 8.647], [-4.368, -1.692, 8.647], [-1.04, -5.244, 8.709], [-2.128, -2.438, 8.709], [0.047, -8.051, 8.709], [1.189, -5.994, 8.776], [0.102, -3.188, 8.776], [-0.985, -0.382, 8.776], [-4.812, -8.316, 10.038], [-5.9, -5.513, 10.03], [-6.985, -2.706, 10.039], [-3.643, -6.253, 10.135], [-4.731, -3.444, 10.134], [-2.561, -9.06, 10.13], [-1.429, -7.005, 10.202], [-2.509, -4.199, 10.184], [-3.602, -1.398, 10.204], [-1.619, -5.456, 10.978], [-2.698, -2.67, 10.978], [-0.545, -8.279, 11.007], [0.599, -6.222, 11.047], [-0.482, -3.415, 11.012], [1.685, -9.028, 11.048], [-5.514, -6.974, 11.082], [-6.599, -4.174, 11.078], [-4.42, -9.778, 11.082], [-4.267, -6.484, 12.352], [-5.347, -3.695, 12.349], [-3.19, -9.298, 12.359], [-2.047, -7.197, 12.434], [-3.122, -4.437, 12.427], [-0.929, -10.09, 12.436], [-0.927, -5.182, 12.569], [-2.002, -2.405, 12.568], [0.182, -7.993, 12.584], [-0.051, -6.391, 13.427], [-1.168, -3.678, 13.423], [1.099, -9.334, 13.415], [1.092, -4.378, 13.286], [0.033, -1.643, 13.283], [2.19, -7.209, 13.241], [-4.015, -7.916, 13.347], [-5.004, -5.166, 13.328], [-2.871, -10.88, 13.334], [-1.356, -15.891, 15.513], [-1.75, -18.435, 15.743], [-3.01, -11.642, 15.497], [-3.42, -14.228, 15.541], [-3.806, -16.87, 15.534], [-4.172, -19.38, 14.731], [-5.469, -12.56, 15.522], [-5.858, -15.182, 15.43], [1.045, -15.016, 15.515], [0.569, -17.546, 14.578], [-0.658, -10.646, 15.562], [-0.966, -13.284, 15.269], [-0.446, -14.705, 17.74], [-0.826, -17.264, 17.831], [-2.072, -10.477, 17.795], [-2.467, -13.065, 17.736], [-2.863, -15.641, 17.797], [-3.266, -18.217, 17.824], [-4.496, -11.427, 17.833], [-4.902, -14.006, 17.732], [-5.284, -16.585, 17.751], [1.574, -16.345, 17.773], [-6.935, -12.36, 17.785], [-0.07, -12.124, 17.771], [0.479, -13.524, 20.036], [0.087, -16.097, 20.036], [-1.151, -9.314, 20.036], [-1.543, -11.887, 20.036], [-1.936, -14.46, 20.036], [-2.328, -17.032, 20.036], [-3.566, -10.25, 20.036], [-3.958, -12.822, 20.036], [-4.351, -15.395, 20.036], [-4.743, -17.968, 20.036], [-5.981, -11.185, 20.036], [-6.374, -13.758, 20.036], [-1.392, -15.863, 22.25], [-1.784, -18.435, 22.25], [-3.023, -11.653, 22.25], [-3.415, -14.226, 22.25], [-3.807, -16.798, 22.25], [-4.2, -19.371, 22.25], [-5.438, -12.589, 22.25], [-5.83, -15.161, 22.25], [1.023, -14.927, 22.25], [0.631, -17.5, 22.25], [-0.608, -10.718, 22.25], [-1.0, -13.29, 22.25]]}, "notes_on_the_results": {"warnings": ["The first layer has been pulled out of shape. For 1 of its 12 Ir, the nearest atom of the film's other layers is 3.54 Å away, against 2.67 Å as it was laid. Parting the film just behind that layer wasn't calculated.", "To fit the cell, the film's area is reduced by over 5%. The metal's surface energy is that strained film's. The comparison with measurements used unstrained ones, so it doesn't test this one.", "The work to part, the contact angle and any cap on the work of adhesion are the strained film's too. A thick film or a drop would shed the strain, and its values would need a less strained cell."]}, "run_times": ["search of a film's placings with PET-MAD (120 atoms): 116 s on 16 vCPUs (AMD EPYC).", "r²SCAN+rVV10 relaxation of a slab, 5 runs (48 to 120 atoms): 24 to 1,638 s each on 16 vCPUs (AMD EPYC, Intel Xeon).", "r²SCAN+rVV10 relaxation of a metal's crystal and slab, 2 runs (8 atoms): 33 to 57 s each on 16 vCPUs (AMD EPYC, Intel Xeon)."]}